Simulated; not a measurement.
{"formula": "Pd6Ag3Ge", "space_group": "P2_1/m", "property": "Bader charges", "method": {"name": "r²SCAN, with Bader's analysis of the density", "program": "our DFT code", "known_error": "In our tests on over 100 crystals, our DFT code's and VASP's mean charges of an element differed by 0.01 e in the median, and by about 0.3 e at most, in perchlorates, where our DFT code's match a calculation with all the electrons."}, "notes": ["Sites are numbered by element in the order of the structure's list, and are given only where an element's atoms differ by 0.05 e or more.", "A Bader charge is not an oxidation state: in a salt it's usually smaller, and in an alloy it also counts how the atoms share the space.", "Our own script averages the atoms' charges, and gives any maximum of the density on a bond between two like atoms of a non-metal or metalloid to those atoms.", "Electrons between the atoms, as in an electride, count as an atom's unless the density has a maximum there."], "values": {"mean_charges_e": {"Pd": -0.15, "Ag": 0.11, "Ge": 0.58}, "charges_of_unlike_sites_e": {"Pd1": -0.16, "Pd2": -0.11, "Pd3": -0.17, "Pd4": -0.13, "Pd5": -0.16, "Pd6": -0.17}, "mean_basin_volumes_Å3": {"Pd": 16.0, "Ag": 16.0, "Ge": 12.4}}, "structure": {"cell": {"a": 8.64, "b": 4.049, "c": 8.992, "beta": 95.56}, "sites": [["Pd", "2e", 0.0418, 0.25, 0.3909], ["Pd", "2e", 0.1621, 0.25, 0.6826], ["Pd", "2e", 0.2295, 0.25, 0.9853], ["Pd", "2e", 0.4544, 0.25, 0.5962], ["Pd", "2e", 0.6425, 0.25, 0.2081], ["Pd", "2e", 0.8994, 0.25, 0.8455], ["Ag", "2e", 0.3349, 0.25, 0.2881], ["Ag", "2e", 0.5587, 0.25, 0.9027], ["Ag", "2e", 0.7537, 0.25, 0.517], ["Ge", "2e", 0.911, 0.25, 0.1374]], "relaxed_in": "r²SCAN", "starting_structure": "a calculated one from the Alexandria database"}, "ground_state": {"method": "r²SCAN", "program": "our DFT code", "energy_above_hull_meV_per_atom": 19, "magnetic_order": "none"}, "run_times": {"this_property": ["Our DFT code, r²SCAN single point with Bader charges (20 atoms, 300 k-points): 53 s on 16 vCPUs (Intel Xeon)."]}}